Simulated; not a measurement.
{"formula": "WMo3Se8", "space_group": "P-6m2", "property": "core-level shift in X-ray photoemission", "of": {"line": "Mo 3d", "reference": "molybdenum, in space group 229"}, "method": {"name": "r²SCAN without spin–orbit coupling, with a core electron taken out of one atom in a supercell of 108 atoms, and the valence electrons relaxed (ΔSCF). Our own script subtracts the reference crystal's result", "program": "VASP 6.6.1, with our DFT code and pydefect 0.10.1 for a charged supercell's images", "known_error": "In our tests on 31 lines of mostly covalent crystals with a gap and no oxygen or halogen, it missed the measured shifts by 0.3 eV on average, usually too high, and by about 0.9 in diamond, AlN and ZnS, while in ionic oxides most shifts were about 1 eV too high."}, "notes": ["The hole leaves the supercell charged. The screening part includes a correction of −0.05 eV for its periodic images, with the electrons' permittivity of 6.6 to 15.6 that our DFT code gives in r²SCAN.", "Counted from the valence band's top, as the known error's measurements of such crystals are too, a shift tells as much of that top as of the atom's charge. Counted from the Fermi level, as most spectra are, the line would lie higher by up to that top's real distance from the conduction band. The top is r²SCAN's, whose error differs between kinds of state, so a small shift between two crystals with unlike tops may be the functional's.", "The sites of Mo are numbered as the structure lists them, and a value without a site is the mean over its atoms.", "A positive shift is a higher binding energy than the reference's. The initial-state part is from the level's depth in the ground state, and the screening part is positive where the hole is screened less well than in the reference. Satellites, vibrations and surfaces are left out.", "The level's depth is from the crystal's own cell, and the screening part from two runs of the supercell with the same settings, with the hole and without. There the hole's atom is a species of its own, and the others may have softer PAW files.", "The reference was calculated at its measured structure."], "caution": "The crystal's structure or ground state is in some doubt; see the notes after the results.", "values": {"binding_energy_from_the_valence_band_top_eV": 228.28, "binding_energy_shift_eV": 0.38, "initial_state_part_eV": 0.25, "screening_part_eV": 0.13, "binding_energy_from_the_valence_band_top_by_site_eV": {"Mo1": 228.27, "Mo2": 228.28}, "binding_energy_shift_by_site_eV": {"Mo1": 0.37, "Mo2": 0.38}, "initial_state_part_by_site_eV": {"Mo1": 0.25, "Mo2": 0.25}, "screening_part_by_site_eV": {"Mo1": 0.13, "Mo2": 0.14}, "counted_from": "the valence band's top", "reference_counted_from": "the Fermi level"}, "structure": {"cell": {"a": 3.304, "c": 26.215}, "sites": [["W", "1a", 0, 0, 0], ["Mo", "1b", 0, 0, 0.5], ["Mo", "2h", "1/3", "2/3", 0.2502], ["Se", "2g", 0, 0, 0.187], ["Se", "2g", 0, 0, 0.3135], ["Se", "2h", "1/3", "2/3", 0.0635], ["Se", "2h", "1/3", "2/3", 0.4368]], "relaxed_in": "r²SCAN+rVV10", "starting_structure": "an ordered model of a disordered alloy, made by putting other elements into a structure from the Materials Project or the Crystallography Open Database and relaxing it with the learned potential PET-OMat"}, "ground_state": {"method": "r²SCAN+rVV10", "program": "our DFT code", "energy_above_hull_meV_per_atom": 0, "magnetic_order": "none"}, "notes_on_the_results": {"notes": ["The remaining notes are on the crystal's structure and ground state.", "At its size, the gap in r²SCAN+rVV10 is typically 20 to 40% too narrow, by our tests, and can be under half the real one."]}, "run_times": {"this_property": ["Our DFT code, r²SCAN DFPT permittivity and Born charges with their ground state (12 atoms, 242 k-points, further k-points of its own for the field's response): 47 s on 16 vCPUs (AMD EPYC).", "pydefect, image-charge correction: 2 s on 4 vCPUs (AMD EPYC).", "Its runs, timed or not, include those on its reference."]}}